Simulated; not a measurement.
{"property": "core-level binding energies and their shifts (XPS)", "surface": "α-cristobalite SiO₂(101) with 4.9 single silanols per nm²", "species": "Al(NEt2)3 (tris(diethylamido)aluminium), after a reaction on the surface. It has become C12H31AlN3 (with H from the slab, bonded to the surface's O). Within the slab 1 O–H bond opened.", "structure_from": "r²SCAN+rVV10 in our DFT code relaxed it, after a search with a learned potential. That search was for the whole adsorbate and met this product on the way, so other products may lie lower, and the barrier to it wasn't calculated. In that functional it lies at -3.31 eV from the clean slab and the free adsorbate.", "series": ["Core levels of the products of the adsorption of compounds of Al on α-cristobalite SiO₂(101) with 4.9 single silanols per nm², changing the ligands", "Core levels of the products of the adsorption of Al(NEt2)3 on the metals, nitrides and oxides that meet in selective deposition, changing the surface"], "slab": "The slab was cut from the bulk crystal, with two sheets of tetrahedra. Its lowest layers are held at the bulk's places, and their cut bonds are capped with H. Its top was annealed with the learned potential PET-MAD-S 1.6, and r²SCAN+rVV10 then chose among several forms. Here its cell has 64 O, 32 Si, 46 H, Al, 12 C and 3 N in all, on 1.63 nm², which makes 0.61 of the added species per nm².", "definition": "A binding energy is the energy that takes one electron out of that atom's core shell, with the other electrons relaxed and the nuclei held, as in the main line of an X-ray photoelectron spectrum (XPS). It counts from the clean face's vacuum level, with the substrate's own lines held where they are on the clean face, as spectra are aligned in practice. A measured spectrum counts from the sample's Fermi level, and so lies several eV lower, so it's the distances between the lines here, the substrate's included, that compare with one. A shift is this line less the other, so that a positive one is a higher binding energy. Its initial-state part is the change in the depth of the shell's Kohn–Sham level without a hole, and its final-state part is the rest, which is negative where the hole is better screened. Satellites, multiplets and vibrations are left out.", "method": "Plane-wave PAW DFT in VASP 6.6.1, in r²SCAN, HSE06 and PBEsol, all on that one structure, with a cutoff of 450 eV, real-space projectors, Gaussian smearing of 0.05 eV, the Γ point, and the Coulomb kernel cut off across the vacuum. The PAW files are O, Si_GW, H, Al_GW, C and N_GW. Each energy is the difference of two self-consistent total energies, with and without the hole (ΔSCF). The hole is spherical and has no spin, and the rest of the core is frozen. The runs have no spin. The electron leaves the slab. Our own classical correction turns the thin slab, with a hole in every cell, into a thick solid with one hole. It treats the hole as a charge in a layered dielectric (after Komsa and Pasquarello, Phys. Rev. Lett. 110, 095505, 2013), whose permittivity is the slab's own answer to a field in r²SCAN. With a hole the bands' fillings are held, with few or no empty bands, so VASP's warnings of too few bands and of their order are expected. The energy is minimised until a step gains under 3 meV, or for at most 16 steps (twice, if those still gain over 30), in PBEsol from the ground state's orbitals, and then in each other functional from the last one's. That aims at the state which grows out of the ground state, though where the hole pulls an empty level down, electrons can drift into it. Charges are Bader's, from critic2, and count the hole's own. They're only a rough guide to a shift, since a hole makes its atom's basin swell, and the border between two atoms of one element moves easily. So a species' gain of Bader electrons overstates what the hole draws from the slab, most of all where its atom is bonded to the surface. A bond here is a distance within about 0.4 Å of the sum of two covalent radii. For H that is 0.3 Å, so a line's fragment may be named without an H that bridges to the surface.", "scale": "The calculation gives only differences, so each functional is made to match one measured line of each element, which no shift depends on: Al 2p3/2 at 72.7 eV from the Fermi level in aluminium (as given by Preobrajenski et al., 2021), with HSE06 made to match r²SCAN on AlCl3 gas instead; N 1s at 405.52 eV in NH3 gas (as given by Jana and Herbert, 2023); C 1s at 290.84 eV in CH4 gas (as given by Wang and Chong, 2025); O 1s at 539.9 eV in H2O gas (as given by Ozaki et al., 2016); Si 2p3/2 at 107.1 eV in SiH4 gas (our estimate from the 107.3 eV that Ozaki et al., 2016 give for Si 2p, which we take for the doublet's centre). ", "known_errors": "Our lab check was on OH, water and small molecules on oxides, half of them on TiO₂. r²SCAN missed 14 measured shifts between two lines of one element in one sample by 0.30 eV on average, or 11% of their mean size (HSE06 by 0.31 eV and PBEsol by 0.29 eV), and by 1.1 at most, and had the right sign in 14 of the 14 of 0.2 eV or more. It missed 4 distances between lines of unlike elements by 0.34 eV on average, or 0.16% (HSE06 by 0.26 eV and PBEsol by 0.53 eV), and by 0.5 at most. That met our own marks. It had no case like this one, with such a species on this sort of substrate, so these values' errors may be larger. The scale of Al is set in a metallic crystal, and carries over to other materials less well. On such scales r²SCAN's binding energies of gases were off from measurements by -0.1 to +0.1 eV for Sn, -1.2 to -0.3 eV for Ti, -1.1 to -0.3 eV for Cr, +0.3 to +0.4 eV for Fe and +0.2 to +0.9 eV for Co (at most 0.3%), and no other element was tested. A distance between such a line and another element's has that error too, and shifts between like compounds should be surer. On the molecules by which we chose the PAW files, r²SCAN's shifts differed on average from those of all-electron PySCF, whose whole core relaxes, by 0.15 eV for Al (6%; 6 molecules; 0.09 eV in the final-state part alone), 0.04 eV for N (1%; 8 molecules; 0.02 eV in the final-state part alone), 0.05 eV for C (1%; 10 molecules; 0.03 eV in the final-state part alone), 0.03 eV for O (2%; 8 molecules; 0.05 eV in the final-state part alone) and 0.18 eV for Si (7%; 6 molecules; 0.11 eV in the final-state part alone). In tests on a few insulators and semiconductors, a line moved by 0.03 eV on average and 0.16 at most with the holes twice as far apart, at the same coverage (21 holes, in PBEsol); by 0.03 eV on average and 0.10 at most with a thicker slab (9 holes, in PBEsol); by 0.01 eV on average and 0.08 at most with a finer k-mesh (15 holes, in PBEsol); by 0.03 eV on average and 0.13 at most with a cutoff of 600 eV and exact projectors (9 holes, in r²SCAN). Between our thin slabs of one compound, the distance of the substrate's own lines from each other varies by up to about 0.4 eV (0.7 in SrTiO₃). No shift of a surface species from a free molecule was checked against measurements, and such a one also has the error of the face's vacuum level. The lines are for this coverage, and include the field of the species in the other cells. In three PBEsol tests outside metals, a quarter of the coverage moved a line by 0.14 to 0.37 eV, or 14 to 27% of the species' change to the vacuum level. A line also depends on its structure: bonds 0.02 Å shorter moved one molecule's Hf 4f by 0.22 eV.", "substrate": {"about": "Its own lines are of a hole on one atom near the clean slab's middle, which is only 4 Å under its outermost atoms, moved by their initial-state shifts to the mean of that element's atoms there.", "binding_energy_eV": {"Si 2p3/2": {"r²SCAN": 108.64, "HSE06": 108.69, "PBEsol": 108.4}, "O 1s": {"r²SCAN": 537.97, "HSE06": 537.95, "PBEsol": 537.94}}, "electronic_permittivity_in_the_slab's_middle_in_r²SCAN": 2.2, "change_of_the_vacuum_level_from_the_clean_face's_in_r²SCAN_eV": -0.73}, "lines": [{"line": "Al 2p3/2", "atom": "Al1", "which_is": "Al in C12H31AlN3, bonded to 3 N, and to O of the surface", "atoms_like_it_with_itself": 1, "bond_lengths_ang": {"N": [1.8, 1.86, 2.03], "surface O": [1.75]}, "height_over_the_clean_face's_outermost_heavy_atom_ang": 1.4, "binding_energy_eV": {"r²SCAN": 79.12, "HSE06": 79.09, "PBEsol": 78.95}, "shifts": [{"from": "free Al(NEt2)3's Al bonded to 3 N", "eV": {"r²SCAN": 0.63, "HSE06": 0.58, "PBEsol": 0.57}, "initial-state_part_in_r²SCAN_eV": 1.08, "final-state_part_in_r²SCAN_eV": -0.45}], "in_r²SCAN": {"bader_charge_without_and_with_the_hole_e": [2.42, 2.77], "species'_gain_of_bader_electrons_with_the_hole": 0.16, "correction_for_the_hole's_images_already_included_eV": 2.23}}, {"line": "N 1s", "atom": "N2", "which_is": "N in C12H31AlN3, bonded to H, 2 C and Al", "atoms_like_it_with_itself": 1, "bond_lengths_ang": {"H": [1.02], "C": [1.49, 1.51], "Al": [2.03]}, "hydrogen_bonds": ["donated to O, 2.19 Å from the H"], "height_over_the_clean_face's_outermost_heavy_atom_ang": 1.4, "binding_energy_eV": {"r²SCAN": 405.96, "HSE06": 406.05, "PBEsol": 405.97}, "shifts": [{"from": "free Al(NEt2)3's N bonded to 2 C and Al", "eV": {"r²SCAN": 2.96, "HSE06": 3.0, "PBEsol": 2.8}, "initial-state_part_in_r²SCAN_eV": 3.24, "final-state_part_in_r²SCAN_eV": -0.28}], "in_r²SCAN": {"bader_charge_without_and_with_the_hole_e": [-1.3, -1.27], "species'_gain_of_bader_electrons_with_the_hole": 0.08, "correction_for_the_hole's_images_already_included_eV": 2.22}}, {"line": "C 1s", "atom": "C3", "which_is": "C in C12H31AlN3, bonded to 2 H, N and C", "atoms_like_it_with_itself": 4, "bond_lengths_ang": {"H": [1.1, 1.1], "N": [1.45], "C": [1.53]}, "height_over_the_clean_face's_outermost_heavy_atom_ang": 3.7, "binding_energy_eV": {"r²SCAN": 290.9, "HSE06": 290.94, "PBEsol": 290.9}, "shifts": [{"from": "free Al(NEt2)3's C bonded to 2 H, N and C", "eV": {"r²SCAN": 0.07, "HSE06": 0.08, "PBEsol": 0.05}, "initial-state_part_in_r²SCAN_eV": 0.59, "final-state_part_in_r²SCAN_eV": -0.52}], "in_r²SCAN": {"bader_charge_without_and_with_the_hole_e": [0.41, -0.72], "species'_gain_of_bader_electrons_with_the_hole": 0.07, "range_of_the_like_atoms'_initial-state_shifts_from_this_one_eV": [-0.17, 0.29], "correction_for_the_hole's_images_already_included_eV": 2.37}}, {"line": "C 1s", "atom": "C4", "which_is": "C in C12H31AlN3, bonded to 2 H, N and C", "atoms_like_it_with_itself": 2, "bond_lengths_ang": {"H": [1.09, 1.09], "N": [1.51], "C": [1.51]}, "height_over_the_clean_face's_outermost_heavy_atom_ang": 1.4, "binding_energy_eV": {"r²SCAN": 291.63, "HSE06": 291.69, "PBEsol": 291.57}, "shifts": [{"from": "free Al(NEt2)3's C bonded to 2 H, N and C", "eV": {"r²SCAN": 0.81, "HSE06": 0.82, "PBEsol": 0.72}, "initial-state_part_in_r²SCAN_eV": 1.41, "final-state_part_in_r²SCAN_eV": -0.6}], "in_r²SCAN": {"bader_charge_without_and_with_the_hole_e": [0.27, -0.77], "species'_gain_of_bader_electrons_with_the_hole": 0.07, "range_of_the_like_atoms'_initial-state_shifts_from_this_one_eV": [0.0, 0.09], "correction_for_the_hole's_images_already_included_eV": 2.23}}, {"line": "N 1s", "atom": "N5", "which_is": "N in C12H31AlN3, bonded to 2 C and Al", "atoms_like_it_with_itself": 1, "bond_lengths_ang": {"C": [1.45, 1.46], "Al": [1.8]}, "height_over_the_clean_face's_outermost_heavy_atom_ang": 2.3, "binding_energy_eV": {"r²SCAN": 402.84, "HSE06": 402.88, "PBEsol": 403.0}, "shifts": [{"from": "free Al(NEt2)3's N bonded to 2 C and Al", "eV": {"r²SCAN": -0.16, "HSE06": -0.17, "PBEsol": -0.17}, "initial-state_part_in_r²SCAN_eV": 0.33, "final-state_part_in_r²SCAN_eV": -0.49}], "in_r²SCAN": {"bader_charge_without_and_with_the_hole_e": [-1.5, -1.3], "species'_gain_of_bader_electrons_with_the_hole": 0.08, "correction_for_the_hole's_images_already_included_eV": 2.28}}, {"line": "N 1s", "atom": "N6", "which_is": "N in C12H31AlN3, bonded to 2 C and Al", "atoms_like_it_with_itself": 1, "bond_lengths_ang": {"C": [1.47, 1.48], "Al": [1.86]}, "hydrogen_bonds": ["accepted from O, 1.61 Å from the H"], "height_over_the_clean_face's_outermost_heavy_atom_ang": 2.0, "binding_energy_eV": {"r²SCAN": 403.48, "HSE06": 403.53, "PBEsol": 403.64}, "shifts": [{"from": "free Al(NEt2)3's N bonded to 2 C and Al", "eV": {"r²SCAN": 0.48, "HSE06": 0.49, "PBEsol": 0.47}, "initial-state_part_in_r²SCAN_eV": 1.04, "final-state_part_in_r²SCAN_eV": -0.56}], "in_r²SCAN": {"bader_charge_without_and_with_the_hole_e": [-1.45, -1.28], "species'_gain_of_bader_electrons_with_the_hole": 0.13, "correction_for_the_hole's_images_already_included_eV": 2.26}}, {"line": "C 1s", "atom": "C7", "which_is": "C in C12H31AlN3, bonded to 3 H and C", "atoms_like_it_with_itself": 3, "bond_lengths_ang": {"H": [1.09, 1.09, 1.09], "C": [1.52]}, "height_over_the_clean_face's_outermost_heavy_atom_ang": 1.6, "binding_energy_eV": {"r²SCAN": 290.04, "HSE06": 290.06, "PBEsol": 290.02}, "shifts": [{"from": "free Al(NEt2)3's C bonded to 3 H and C", "eV": {"r²SCAN": -0.1, "HSE06": -0.09, "PBEsol": -0.15}, "initial-state_part_in_r²SCAN_eV": 0.53, "final-state_part_in_r²SCAN_eV": -0.63}], "in_r²SCAN": {"bader_charge_without_and_with_the_hole_e": [0.02, -1.11], "species'_gain_of_bader_electrons_with_the_hole": 0.06, "range_of_the_like_atoms'_initial-state_shifts_from_this_one_eV": [-0.2, 0.03], "correction_for_the_hole's_images_already_included_eV": 2.23}}, {"line": "C 1s", "atom": "C8", "which_is": "C in C12H31AlN3, bonded to 3 H and C", "atoms_like_it_with_itself": 3, "bond_lengths_ang": {"H": [1.09, 1.09, 1.09], "C": [1.52]}, "height_over_the_clean_face's_outermost_heavy_atom_ang": 1.8, "binding_energy_eV": {"r²SCAN": 290.69, "HSE06": 290.72, "PBEsol": 290.65}, "shifts": [{"from": "free Al(NEt2)3's C bonded to 3 H and C", "eV": {"r²SCAN": 0.56, "HSE06": 0.57, "PBEsol": 0.48}, "initial-state_part_in_r²SCAN_eV": 1.07, "final-state_part_in_r²SCAN_eV": -0.51}], "in_r²SCAN": {"bader_charge_without_and_with_the_hole_e": [-0.03, -1.13], "species'_gain_of_bader_electrons_with_the_hole": 0.05, "range_of_the_like_atoms'_initial-state_shifts_from_this_one_eV": [-0.15, 0.01], "correction_for_the_hole's_images_already_included_eV": 2.23}}, {"line": "O 1s", "atom": "O9", "which_is": "surface O bonded to Si, and to Al of the species", "atoms_like_it_with_itself": 1, "bond_lengths_ang": {"Si": [1.59], "species Al": [1.75]}, "height_over_the_clean_face's_outermost_heavy_atom_ang": -0.3, "binding_energy_eV": {"r²SCAN": 536.84, "HSE06": 536.79, "PBEsol": 536.86}, "shifts": [{"from": "the substrate's own line", "eV": {"r²SCAN": -1.13, "HSE06": -1.16, "PBEsol": -1.08}, "initial-state_part_in_r²SCAN_eV": -0.77, "final-state_part_in_r²SCAN_eV": -0.36}], "in_r²SCAN": {"bader_charge_without_and_with_the_hole_e": [-1.63, -0.9], "correction_for_the_hole's_images_already_included_eV": 2.12}}], "agreement_of_the_functionals": {"shifts_whose_sign_they_agree_on": 7, "shifts_whose_sign_they_disagree_on": 0, "other_shifts_within_0.1_eV_of_zero_in_one_or_more": 2, "their_mean_span": "0.07 eV, or 9% of the shifts' mean size"}, "clean_face's_top_atoms'_binding_energies_in_r²SCAN_eV": ["O bonded to H and Si, 0.3 Å deep: 538.52", "O bonded to 2 Si, 1.3 Å deep: 538.13", "O bonded to 2 Si, 1.9 Å deep: 538.04", "O bonded to 2 Si, 2.9 Å deep: 537.98"], "structure": {"about": "In Å, with z along the outward normal. The atoms with lines are numbered, and the rest of the species and the slab's nearest atoms follow.", "cell_ang": [[12.857, 0.0, 0.0], [-2.052, 12.692, 0.0], [0.0, 0.0, 24.0]], "atoms": ["Al1 0.00 0.00 0.00", "N2 -0.03 -2.03 -0.07", "C3 -1.38 1.04 2.27", "C4 -1.47 -2.47 -0.03", "N5 -1.41 0.75 0.85", "N6 1.65 0.66 0.58", "C7 2.64 2.95 0.21", "C8 0.80 -4.37 0.34", "O9 -0.25 0.24 -1.72", "H 0.27 -2.16 -1.04", "C 0.87 -2.91 0.74", "C -2.02 -2.58 1.38", "H -0.17 -4.82 0.54", "H 1.55 -4.93 0.92", "H 1.03 -4.50 -0.71", "H 1.88 -2.54 0.58", "H 0.62 -2.77 1.79", "H -1.55 -3.43 -0.54", "H -2.04 -1.75 -0.61", "H -1.56 -3.40 1.93", "H -1.88 -1.65 1.93", "H -3.09 -2.78 1.32", "C -3.91 0.43 0.62", "C -2.63 1.14 0.17", "C -1.70 2.49 2.64", "H -4.09 0.57 1.68", "H -3.87 -0.64 0.41", "H -4.77 0.84 0.08", "H -2.79 2.23 0.29", "H -2.50 0.98 -0.90", "H -2.08 0.39 2.83", "H -0.39 0.79 2.65", "H -2.75 2.73 2.45", "H -1.08 3.18 2.08", "H -1.52 2.65 3.71", "C 1.58 2.10 0.90", "C 2.65 -0.02 1.42", "C 2.20 -0.32 2.84", "H 3.65 2.56 0.36", "H 2.62 3.97 0.61", "H 2.45 3.02 -0.86", "H 0.59 2.48 0.64", "H 1.66 2.23 1.99", "H 3.55 0.59 1.44", "H 2.95 -0.95 0.92", "H 1.96 0.59 3.39", "H 3.00 -0.83 3.39", "H 1.32 -0.96 2.86", "Si -0.44 -0.41 -3.16", "H 2.53 0.50 -0.75", "H -3.11 3.41 -1.40", "O 0.34 -1.85 -3.21", "H -0.48 2.72 -1.29", "O -0.76 -4.21 -2.76", "O 2.08 2.02 -3.17", "O -3.32 1.40 -3.31", "O 3.20 0.24 -1.50", "O 0.15 0.58 -4.30", "O -0.72 3.65 -1.38", "O -1.97 -0.80 -3.52", "O 3.26 -2.85 -1.74", "O -2.33 -5.91 -1.41", "O -3.98 3.52 -1.82", "H 3.31 -1.88 -1.69", "Si 3.40 1.13 -2.82", "Si -2.04 -5.20 -2.84", "Si 0.24 -3.38 -3.73", "O 4.65 2.16 -2.73", "O 1.72 -4.00 -3.61", "Si -3.44 -0.16 -3.72", "O -4.48 -0.92 -2.74", "O -5.80 -2.60 -1.30"]}, "run_times": ["the ground state of a slab in VASP, in PBEsol and then r²SCAN and then HSE06, with its answer to a field (158 atoms): 1,458 s on 16 vCPUs (Intel Xeon).", "a core hole of a slab in VASP, in PBEsol and then r²SCAN and then HSE06, 9 runs (158 atoms): 764 to 1,208 s each on 16 vCPUs (AMD EPYC, Intel Xeon)."]}